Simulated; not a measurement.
{"formula": "CoAl6Si2", "space_group": "P-62m", "property": "surface energy and work function", "of": {"face": "(1 1 -2 0)", "terminations": ["2 Al, with CoSi2 at 0.80 Å beneath it as cut", "Al, with 2 Al at 0.38 Å, Al at 0.78 Å and CoSi2 at 1.60 Å beneath it as cut"]}, "method": {"name": "r²SCAN on a slab", "program": "dft", "known_error": "In our r²SCAN tests, work functions were 0.2 eV too low on average and up to 0.7 (37 faces of 16 crystals), and five elements' mean surface energies within 21% of measurement; compounds' are untested."}, "notes": ["The slab has no spin, so any moment that Co would take up at the face is left out.", "The surface stress is rough: in our test on one face of a metal, it went from 0.8 to 1.9 N/m with the mesh and the thickness.", "The cut breaks 19.3 Al–Si (2.52 to 2.76 Å), 9.6 Al–Al (2.83 Å) and 2.4 Co–Al (2.45 Å) bonds per nm², besides 14.4 Al–Al (3.09 Å) contacts, for the two new faces together.", "The slab's two sides differ, so its energy and stress are their means, and any pair of numbers is in the order of the terminations.", "The slab is bare and stoichiometric. A learned potential (PET-OMat) chose its cut and starting positions, from which r²SCAN relaxed it, with its middle held. A reconstruction may have been missed, and no other thickness was tried.", "The remaining notes are on the crystal's structure and ground state.", "r²SCAN puts the magnetic metals Cr, Fe and Co too low in energy beside many of their compounds, so one that has been made can seem unstable, most of all where that element is among its competing phases."], "values": {"mean_surface_energy_J_per_m2": 1.25, "work_function_eV": [4.31, 3.98], "mean_tensile_surface_stress_averaged_over_directions_N_per_m": 1.5, "outer_atoms_move_out_from_slab_middle_A": [{"Al": -0.06}, {"Al": -0.12}]}, "structure": {"cell": {"a": 6.548, "c": 3.662}, "sites": [["Co", "1a", 0, 0, 0], ["Al", "3f", 0.3744, 0, 0], ["Al", "3g", 0.755, 0, 0.5], ["Si", "2d", "1/3", "2/3", 0.5]], "relaxed_in": "r²SCAN", "starting_structure": "a calculated one from the Alexandria database", "slab": {"atoms": 36, "thickness_A": 13.1, "surface_cell": {"a": 3.66, "b": 11.34, "gamma": 90.0}}}, "ground_state": {"method": "r²SCAN", "program": "dft", "energy_above_hull_meV_per_atom": 73, "magnetic_order": "none"}, "notes_on_the_results": {"notes": ["Another cut of this face gives 1.24 J/m², as the mean of its two sides."]}, "run_times": {"this_property": ["The learned potential PET-OMat, first guess at the structure, which DFT may not use (9 atoms): 16 s on 4 vCPUs (AMD EPYC).", "The learned potential PET-OMat, screening and relaxations of candidate slabs, 3 runs (at most 112 atoms): from 43 s (1 face) to 7.6 min (12 faces) on 16 vCPUs, summing to 9.7 min.", "r²SCAN relaxation in a fixed cell, 2 runs (cell with vacuum): 88 s (27 atoms, 60 k-points, 5 steps) and 2.0 min (36 atoms, 40 k-points, 4 steps) on 4 vCPUs.", "r²SCAN relaxation in a fixed cell, 2 runs (cell with vacuum, 5 steps): 26 s (27 atoms, 36 k-points) and 45 s (36 atoms, 40 k-points) on 16 vCPUs (Intel Xeon).", "r²SCAN single point, 5 runs: from 29 s (9 atoms, 1,458 k-points) to 2.1 min (36 atoms, 75 k-points, cell with vacuum) on 4 vCPUs (Intel Xeon), summing to 6.7 min.", "r²SCAN single point, 2 runs (cell with vacuum): 14 s (27 atoms, 81 k-points) and 43 s (36 atoms, 75 k-points) on 16 vCPUs (Intel Xeon).", "Together these used 3.9 vCPU-hours.", "These runs were for 4 cuts of its faces together."]}}